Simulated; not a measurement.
{"formula": "Cs3SbO3", "space_group": "P2_13", "property": "phonon spectrum", "method": {"name": "harmonic phonons by finite displacements in r²SCAN+rVV10", "program": "The DFT code for the forces and phonopy 4.13 for the interpolation, with our own scripts for the force constants and sums", "known_error": "In our tests of r²SCAN on insulators without moments, the highest optical frequency at Γ, without any longitudinal shift, was typically 1.3% from the measured one (91 crystals) and the entropy at 298 K 1.2% (62), with nine in ten within about 6 and 4%, but one soft polar mode was 30% too low."}, "notes": ["The force constants are from frozen waves at 4 distinct wavevectors, on a superlattice that is at least 18 Å across.", "The LO–TO splitting is from Born charges and ε∞ found by perturbation theory with r²SCAN.", "The optical frequencies at Γ are without the shift of the longitudinal modes.", "The sums over the modes are given whether or not the crystal survives to each temperature, and leave out anharmonicity and thermal expansion.", "An instability between the calculated wavevectors could be missed, as could a weak one to a uniform strain.", "The Debye temperature is that of a Debye spectrum with the same mean frequency, and can lie far from the usual one, which rests on the sound waves.", "The dispersion's lines are in the reciprocal axes of the conventional cell, and run from Γ up to the wave that doubles the primitive cell. A point with * is interpolated, which is least sure for the lowest branches, and can make a real mode imaginary. At ζ = 0 the longitudinal modes have their shift for that direction.", "The values leave out spin–orbit coupling.", "The remaining notes are on the crystal's structure and ground state.", "The gap in r²SCAN+rVV10 is typically 20 to 30% too narrow, by our tests."], "caution": "The crystal's structure or ground state is in some doubt; see the notes after the results.", "values": {"has_imaginary_modes": false, "highest_frequency_cm-1": 672, "optical_frequencies_at_gamma_cm-1": [40, 40, 46, 46, 46, 50, 52, 52, 52, 54, 54, 56, 57, 57, 57, 60, 60, 60, 65, 65, 65, 67, 67, 73, 73, 73, 73, 76, 76, 76, 87, 87, 87, 93, 93, 93, 104, 104, 106, 106, 106, 110, 110, 110, 110, 136, 136, 136, 142, 142, 144, 146, 146, 146, 160, 160, 160, 271, 271, 271, 271, 271, 304, 304, 304, 305, 323, 323, 323, 591, 591, 599, 599, 599, 611, 611, 611, 661, 664, 664, 664], "highest_longitudinal_frequency_at_gamma_cm-1": 672, "frequencies_at_zone_boundary_cm-1": {"M": [22, 22, 30, 30, 37, 37, 45, 45, 49, 49, 53, 53, 56, 56, 57, 57, 60, 60, 61, 61, 66, 66, 67, 67, 73, 73, 74, 74, 76, 76, 78, 78, 80, 80, 82, 82, 97, 97, 97, 97, 102, 102, 106, 106, 109, 109, 119, 119, 137, 137, 142, 142, 145, 145, 146, 146, 153, 153, 161, 161, 271, 271, 272, 272, 288, 288, 305, 305, 316, 316, 330, 330, 594, 594, 594, 594, 610, 610, 620, 620, 668, 668, 670, 670], "X": [27, 27, 28, 28, 37, 37, 45, 45, 50, 50, 51, 51, 57, 57, 58, 58, 59, 59, 60, 60, 62, 62, 64, 64, 70, 70, 71, 71, 74, 74, 77, 77, 79, 79, 89, 89, 97, 97, 100, 100, 102, 102, 105, 105, 109, 109, 117, 117, 138, 138, 143, 143, 144, 144, 147, 147, 152, 152, 165, 165, 271, 271, 273, 273, 286, 286, 306, 306, 313, 313, 333, 333, 593, 593, 596, 596, 609, 609, 621, 621, 665, 665, 669, 669], "R": [35, 35, 35, 35, 38, 38, 38, 38, 47, 47, 47, 47, 54, 54, 54, 54, 60, 60, 60, 60, 72, 72, 72, 72, 74, 74, 74, 74, 76, 76, 76, 76, 83, 83, 83, 83, 99, 99, 99, 99, 102, 102, 102, 102, 117, 117, 117, 117, 137, 137, 137, 137, 143, 143, 143, 143, 158, 158, 158, 158, 270, 270, 270, 270, 298, 298, 298, 298, 322, 322, 322, 322, 592, 592, 592, 592, 615, 615, 615, 615, 671, 671, 671, 671]}, "dispersion_cm-1": {"(ζ, 0, 0)": {"ζ = 0": [0, 0, 0, 40, 40, 46, 46, 46, 50, 52, 52, 52, 54, 54, 56, 57, 57, 57, 60, 60, 60, 65, 65, 65, 67, 67, 73, 73, 73, 74, 76, 76, 77, 87, 87, 88, 93, 93, 93, 104, 104, 106, 106, 109, 110, 110, 110, 120, 136, 136, 142, 142, 142, 144, 146, 146, 156, 160, 160, 168, 271, 271, 271, 271, 279, 304, 304, 304, 305, 323, 323, 335, 591, 591, 599, 599, 608, 611, 611, 630, 661, 664, 664, 672], "ζ = 1/4*": [14, 14, 21, 37, 39, 43, 43, 48, 49, 49, 51, 52, 53, 54, 57, 57, 58, 60, 60, 60, 63, 65, 65, 67, 68, 68, 70, 70, 75, 75, 76, 77, 78, 82, 88, 88, 94, 95, 97, 103, 103, 104, 106, 107, 108, 110, 113, 119, 135, 141, 141, 142, 144, 145, 145, 145, 154, 158, 162, 167, 271, 271, 272, 272, 281, 295, 305, 307, 308, 318, 329, 335, 592, 593, 596, 599, 608, 610, 614, 628, 663, 664, 666, 671], "ζ = 1/2": [27, 27, 28, 28, 37, 37, 45, 45, 50, 50, 51, 51, 57, 57, 58, 58, 59, 59, 60, 60, 62, 62, 64, 64, 70, 70, 71, 71, 74, 74, 77, 77, 79, 79, 89, 89, 97, 97, 100, 100, 102, 102, 105, 105, 109, 109, 117, 117, 138, 138, 143, 143, 144, 144, 147, 147, 152, 152, 165, 165, 271, 271, 273, 273, 286, 286, 306, 306, 313, 313, 333, 333, 593, 593, 596, 596, 609, 609, 621, 621, 665, 665, 669, 669]}, "(ζ, ζ, 0)": {"ζ = 0": [0, 0, 0, 40, 40, 46, 46, 46, 50, 52, 52, 52, 54, 54, 56, 57, 57, 57, 60, 60, 60, 65, 65, 65, 67, 67, 73, 73, 73, 74, 76, 76, 77, 87, 87, 88, 93, 93, 93, 104, 104, 106, 106, 109, 110, 110, 110, 120, 136, 136, 142, 142, 142, 144, 146, 146, 156, 160, 160, 168, 271, 271, 271, 271, 279, 304, 304, 304, 305, 323, 323, 335, 591, 591, 599, 599, 608, 611, 611, 630, 661, 664, 664, 672], "ζ = 1/4*": [13, 20, 32, 33, 36, 42, 43, 45, 48, 50, 50, 52, 54, 56, 57, 58, 60, 60, 61, 62, 63, 65, 66, 66, 68, 70, 71, 72, 73, 75, 77, 77, 79, 83, 84, 88, 94, 97, 98, 100, 102, 104, 105, 107, 108, 110, 115, 120, 134, 140, 142, 143, 144, 145, 145, 146, 154, 155, 161, 166, 271, 271, 271, 273, 283, 292, 304, 307, 310, 317, 330, 333, 592, 593, 595, 598, 608, 610, 615, 626, 665, 665, 667, 671], "ζ = 1/2": [22, 22, 30, 30, 37, 37, 45, 45, 49, 49, 53, 53, 56, 56, 57, 57, 60, 60, 61, 61, 66, 66, 67, 67, 73, 73, 74, 74, 76, 76, 78, 78, 80, 80, 82, 82, 97, 97, 97, 97, 102, 102, 106, 106, 109, 109, 119, 119, 137, 137, 142, 142, 145, 145, 146, 146, 153, 153, 161, 161, 271, 271, 272, 272, 288, 288, 305, 305, 316, 316, 330, 330, 594, 594, 594, 594, 610, 610, 620, 620, 668, 668, 670, 670]}, "(ζ, ζ, ζ)": {"ζ = 0": [0, 0, 0, 40, 40, 46, 46, 46, 50, 52, 52, 52, 54, 54, 56, 57, 57, 57, 60, 60, 60, 65, 65, 65, 67, 67, 73, 73, 73, 74, 76, 76, 77, 87, 87, 88, 93, 93, 93, 104, 104, 106, 106, 109, 110, 110, 110, 120, 136, 136, 142, 142, 142, 144, 146, 146, 156, 160, 160, 168, 271, 271, 271, 271, 279, 304, 304, 304, 305, 323, 323, 335, 591, 591, 599, 599, 608, 611, 611, 630, 661, 664, 664, 672], "ζ = 1/4*": [19, 20, 29, 37, 39, 41, 43, 45, 45, 47, 49, 49, 55, 56, 58, 59, 59, 61, 62, 63, 64, 66, 67, 67, 69, 71, 71, 74, 75, 77, 77, 78, 79, 83, 84, 85, 96, 97, 99, 99, 100, 104, 104, 105, 110, 111, 116, 121, 134, 140, 140, 143, 144, 144, 145, 148, 152, 156, 158, 165, 270, 271, 271, 273, 285, 292, 304, 307, 312, 318, 329, 331, 593, 593, 594, 597, 610, 611, 615, 624, 666, 666, 668, 671], "ζ = 1/2": [35, 35, 35, 35, 38, 38, 38, 38, 47, 47, 47, 47, 54, 54, 54, 54, 60, 60, 60, 60, 72, 72, 72, 72, 74, 74, 74, 74, 76, 76, 76, 76, 83, 83, 83, 83, 99, 99, 99, 99, 102, 102, 102, 102, 117, 117, 117, 117, 137, 137, 137, 137, 143, 143, 143, 143, 158, 158, 158, 158, 270, 270, 270, 270, 298, 298, 298, 298, 322, 322, 322, 322, 592, 592, 592, 592, 615, 615, 615, 615, 671, 671, 671, 671]}}, "density_of_states": {"bin_width_cm-1": 40, "percent_of_modes": [7, 33, 18, 13, 2, 0, 5, 7, 2, 0, 0, 0, 0, 0, 5, 5, 5]}, "mean_frequency_cm-1": 193, "mean_frequency_by_element_cm-1": {"Cs": 69, "Sb": 161, "O": 328}, "debye_temperature_of_the_mean_frequency_K": 371, "widest_gap_cm-1": 256, "branch_groups": [{"branches": 48, "range_cm-1": [0, 121], "kinetic_energy_percent": {"Cs": 73, "Sb": 19}}, {"branches": 12, "range_cm-1": [134, 168], "kinetic_energy_percent": {"O": 91}}, {"branches": 4, "range_cm-1": [270, 273], "kinetic_energy_percent": {"O": 93}}, {"branches": 8, "range_cm-1": [279, 335], "kinetic_energy_percent": {"O": 90}}, {"branches": 4, "range_cm-1": [591, 600], "kinetic_energy_percent": {"O": 87, "Sb": 13}}, {"branches": 4, "range_cm-1": [608, 630], "kinetic_energy_percent": {"O": 88, "Sb": 12}}, {"branches": 4, "range_cm-1": [661, 672], "kinetic_energy_percent": {"O": 92}}], "zero_point_energy_meV_per_atom": 35.9, "vibrational_free_energy_meV_per_atom": {"50 K": 34, "100 K": 28, "200 K": 2, "298 K": -33, "600 K": -183, "1000 K": -440}, "vibrational_entropy_J_per_K_mol_atoms": {"50 K": 7.9, "100 K": 17.6, "200 K": 30.4, "298 K": 39.0, "600 K": 55.3, "1000 K": 67.8}, "isochoric_heat_capacity_J_per_K_mol_atoms": {"50 K": 11.1, "100 K": 16.4, "200 K": 20.5, "298 K": 22.3, "600 K": 24.1, "1000 K": 24.6}, "isochoric_specific_heat_at_298_K_J_per_g_K": 0.274, "mean_on_site_force_constant_N_per_m": {"Cs": 43, "Sb": 403, "O": 142}, "rms_displacement_along_one_axis_at_298_K_Å": {"Cs": 0.147, "Sb": 0.131, "O": 0.16}, "rms_displacement_along_one_axis_at_0_K_Å": {"Cs": 0.047, "Sb": 0.042, "O": 0.073}}, "structure": {"cell": {"a": 9.078}, "sites": [["Cs", "4a", 0.02, 0.02, 0.02], ["Cs", "4a", 0.2736, 0.2736, 0.2736], ["Cs", "4a", 0.7779, 0.7779, 0.7779], ["Sb", "4a", 0.5046, 0.5046, 0.5046], ["O", "12b", 0.0057, 0.2062, 0.4595]], "relaxed_in": "r²SCAN+rVV10", "starting_structure": "a measured one from the Crystallography Open Database"}, "ground_state": {"method": "r²SCAN+rVV10", "program": "dft", "energy_above_hull_meV_per_atom": 0, "magnetic_order": "none"}, "notes_on_the_results": {"notes": ["The zone's boundary is listed only where a wave doubles the cell. The softest mode there has 73% of its kinetic energy on Cs and 18% on Sb.", "The remaining notes are on the crystal's structure and ground state.", "Learned potentials relaxed some other structures of this formula and put them higher, and DFT didn't calculate them, so one may still be lower."]}, "run_times": {"this_property": ["r²SCAN+rVV10 single point (28 atoms, 16 k-points): 22 s on 4 vCPUs (AMD EPYC).", "r²SCAN+rVV10 single point, 63 runs: from 11 s (28 atoms, 16 k-points) to 40 s (56 atoms, 8 k-points) on 16 vCPUs (AMD EPYC), summing to 25 min.", "r²SCAN DFPT permittivity and Born charges with their ground state (28 atoms, 3×3×3 k-mesh, further k-points of its own for the field's response): 22 s on 16 vCPUs (AMD EPYC).", "phonopy, phonon spectrum and thermal properties from given force constants (28 atoms): 2 s on 4 vCPUs (AMD EPYC).", "phonopy, phonon density of states from given force constants (28 atoms): 2 s on 4 vCPUs (AMD EPYC).", "phonopy, phonon dispersion from given force constants (28 atoms): 2 s on 4 vCPUs (AMD EPYC).", "Together these used 6.8 vCPU-hours."]}}